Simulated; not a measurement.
{"formula": "KAg2BiF8", "space_group": "P-1", "property": "refractive index and optical absorption", "method": {"name": "r²SCAN by independent particles, moved to HSE06's gap, without excitons, local fields, phonons or spin–orbit coupling", "program": "dft", "known_error": "We have no test on magnets, and in our tests on 54 other crystals with direct gaps over 1.2 eV, it missed the refractive index measured below the gap by 3% on average."}, "notes": ["The onsets share the error of HSE06's gap. We have no test on such magnets, and in our tests on 44 magnetic insulators of 3d metals HSE06 missed the measured gap by 0.7 eV on average.", "Coordinates of k are in the reciprocal axes of the conventional cell.", "The remaining notes are on the crystal's structure and ground state.", "r²SCAN can choose the wrong magnetic order, or give one to a crystal that really has none."], "caution": "Some of these results are doubtful; see the notes after them.", "values": {"refractive_index_at_long_wavelengths": 1.74, "electronic_permittivity": 3.04, "refractive_index_at_589_nm": 1.83, "refractive_index_at_589_nm_by_polarisation": {"at 35° from a": 1.65, "at 50° from b": 1.91, "at 40° from c": 1.93}, "birefringence_at_long_wavelengths": 0.219, "birefringence_at_589_nm": 0.286, "abbe_number": 5.7, "onset_of_direct_absorption_at_1_per_μm_eV": 2.8, "onset_above_band_gap_eV": 0.1, "onset_of_direct_absorption_at_10_per_μm_eV": 2.82, "direct_absorption_at_589_nm_per_μm": 0, "efficiency_of_an_ideal_solar_cell_0.5_μm_thick_by_direct_absorption_percent": 4.9}, "structure": {"cell": {"a": 4.162, "b": 5.645, "c": 8.066, "alpha": 83.07, "beta": 88.96, "gamma": 82.64}, "sites": [["K", "1a", 0, 0, 0], ["Ag", "2i", 0.4839, 0.4879, 0.2439], ["Bi", "1b", 0, 0, 0.5], ["F", "2i", 0.0598, 0.7424, 0.7482], ["F", "2i", 0.0757, 0.7352, 0.3042], ["F", "2i", 0.4484, 0.2321, 0.4642], ["F", "2i", 0.446, 0.2821, 0.9629]], "relaxed_in": "r²SCAN", "starting_structure": "a calculated one from the Alexandria database"}, "ground_state": {"method": "r²SCAN", "program": "dft", "energy_above_hull_meV_per_atom": 52, "magnetic_order": "antiferromagnetic"}, "notes_on_the_results": {"notes": ["Every transition is moved up by 1.53 eV, which makes the least direct gap 2.80 eV, as in HSE06. The band gap in HSE06 is 2.70 eV, and without phonons nothing is absorbed between the two.", "The transition across r²SCAN's least direct gap, at the zone-boundary point k = (0.5, 0.5, 0.5), is weak: its Kane energy 2|p|²/m is 0.05 eV, as a mean over polarisations. No transition at that point up to 3.0 eV higher has a mean Kane energy of 1 eV. But absorption is strong just above that gap, so the transition across the least direct gap doesn't describe the edge.", "Up to 10 eV, the mean ε₂, smoothed by 0.1 eV, has peaks of 2.1 at 2.9 eV, 1.0 at 3.3 eV, 2.8 at 5.4 eV and 2.2 at 9.1 eV.", "Sunlight (AM1.5G) offers 4.0 mA/cm² above the band gap of 2.70 eV, of which a film 500 nm thick on a mirror, with no reflection at its front, absorbs 2.2 by direct transitions. With only the radiative loss of a perfect absorber with that gap, a film's efficiency would be 4.9%. That is as uncertain as the absorption near the edge.", "The shift exceeds the gap that it corrects, so the strength of the absorption near the edge is uncertain. Where that absorption is strong, the index is uncertain too, even at long wavelengths. In a magnet one shift for all transitions is crude, and those within an ion's own shell, which colour many such crystals, are missing. If p, d or f levels of Bi form a band edge, spin–orbit coupling mixes them, which can brighten a weak or forbidden transition, though not one that parity forbids.", "The remaining notes are on the crystal's structure and ground state.", "Without a U, the gap in r²SCAN of a compound with moments on an open d shell can be several times too narrow."]}, "run_times": {"this_property": ["HSE06 single point with band energies (12 atoms, 40 k-points, bands at 5 k-points, spin-polarised): 65 s on 16 vCPUs (Intel Xeon).", "r²SCAN single point with independent-particle optics (12 atoms, 216 k-points, 99 bands, k·p interpolation between the k-points, spin-polarised): 3.0 min on 16 vCPUs (Intel Xeon).", "r²SCAN single point with independent-particle optics (12 atoms, 216 k-points, 1 k-point for the optics, 17 empty bands, spin-polarised): 76 s on 16 vCPUs (Intel Xeon).", "Together these used 86 vCPU-minutes."]}}